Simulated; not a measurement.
{"fragment": "HCl", "formula": "HCl", "covered_by": "Cl*, 8 in the cell, or 7.2 a nm²", "face": "Mo(321)", "about": "Part of a network of reactions for the thermal atomic layer deposition of Mo on itself. The slab was cut from the crystal at rev-vdW-DF2's lattice (a = 3.149 Å), and is 8.2 Å thick, with its lowest 45% of atoms held. It has narrow (110) terraces, between close-packed steps. In rev-vdW-DF2's tests of this slab with Cl, CO and an adatom, a finer k-mesh than the energies' moved an energy of adsorption by up to 0.02 eV (0.9%), a wider cell (where the site was the same) by 0.010 eV (0.5%), and more held layers by 0.007 eV (0.4%), where the percentages are of those energies' mean size.", "method": "Plane-wave PAW DFT in our DFT code. rev-vdW-DF2 made the structures and vibrations, from starts that learned potentials proposed, and r²SCAN+rVV10, optB88-vdW and RPBE are single points on those structures. optB88-vdW is close kin to rev-vdW-DF2, so their agreement shows little. RPBE has no dispersion, so it binds large fragments too weakly, to the slab and to each other. A star marks what is adsorbed. Energies are electronic, with no zero-point energy unless they say so. PET-MAD ran with D3 dispersion. The slab is Mo66, with its lowest 30 atoms held, in a cell of 1.11 nm² by 25 Å, with a dipole correction. Its k-mesh is 2×2 shifted for structures and 3×3 for energies, which are extrapolated from a Gaussian smearing of 0.2 eV. Each energy had a search for lower electronic states. rev-vdW-DF2's also tested for a magnet, and the other methods have spin only where it found one. In a bond or a structure the slab's atoms are marked (s) and the layer's (l), and z is from the slab's highest atom under the layer alone. Atoms count as bonded within 1.22 times the sum of their covalent radii plus 0.1 Å, and hollows of different stacking aren't told apart. Wavenumbers are with the slab held still, so by the reduced mass the stretch of a bond to one of its atoms is too low, by up to about half where that atom is much the lighter. The layer is held still too, so the stretch of a heavy atom's bond to one of its light atoms can be several times too low. The layer's copies are spectators, and whatever the equation names is added to them. Every structure has that same count, which stay whole on the slab but are arranged anew, and its energy is taken against the layer alone, as its own search arranged it, which needn't be the lowest way. What is added can squeeze the spectators into the rest of a small cell, which can cost more than on a wide face at this coverage. Only a metal atom that is added, bare or in a complex, may bond to spectators, and not if one of its ligands is their like. Any other bond to one counts as another species, and so as another step. Whether such a layer would form, or last at a process's temperature, isn't tested here.", "the_layer_alone_in_rev-vdW-DF2": {"copies_by_their_bonds": {"Cl to 2 Mo": 5, "Cl to 3 Mo": 3}}, "known_errors": ["Against 9 binding energies of H, O and small molecules on Ru, Rh and Ir, derived from measurements, the mean absolute error was 0.33 eV (29% of the mean size) in rev-vdW-DF2, 0.49 (43%) in r²SCAN+rVV10, 0.33 (29%) in optB88-vdW and 0.29 (25%) in RPBE. In rev-vdW-DF2, all of them were too strong. RPBE's error is mostly that of NH₃ and two alkanes, which it binds too weakly or not at all. In rev-vdW-DF2, 7 differences between them of over 0.2 eV (0.61 on average) were 25% off, and 100% had the right sign. So rev-vdW-DF2 missed our pass mark (0.2 eV and 25%, with differences under 50% off and 85% right in sign). Trends between faces are barely tested. No measured case had a halogen, a precursor or a large ligand, or was on Mo or a compound.", "That check is of clean faces. Among spectators only two values were checked, water's binding among O on Ru and CO's barrier to burning among O on Rh (with 0.44 of a layer, against the measured 0.5), and the mean absolute error was 0.18 eV (20% of the mean size) in rev-vdW-DF2, 0.33 (37%) in r²SCAN+rVV10, 0.18 (21%) in optB88-vdW and 0.27 (30%) in RPBE. These are too few for a pass.", "A lower arrangement may exist. A fragment that is no step's reactant has seldom had such a start.", "Of 161 random states and tops on covered faces, a search twice as long from another seed found one lower by over 0.1 eV for 29 (18%), by 1.12 eV at most, and only a higher one for 25. It found one for 1 of the 2 that had none.", "In 14 random cases with no spin in the narrower cells, VASP's r²SCAN+rVV10 gave the saddles' heights over their two ends within 0.008 eV of this program's on average (1.0% of their mean size), and 0.04 eV at worst."], "search": "The learned potential PET-MAD relaxed 68 starts, and then 32 changes to the lowest. One more had DFT's state on the clean face, held while the spectators settled. Some were set aside, as it broke up (22 starts); it bonded to a spectator (1 start). Another learned potential relaxed the lowest again. DFT relaxed 6 of the proposed structures.", "reaction": "HCl(g) → HCl*", "its_energy_eV": {"covered": {"rev-vdW-DF2": -0.22, "r²SCAN+rVV10": -0.27, "optB88-vdW": -0.29, "RPBE": 0.12, "range": "0.41 eV, 182% of their mean size (0.07 eV without RPBE)", "signs": "differ, but only by RPBE's"}, "clean": {"rev-vdW-DF2": -0.41, "r²SCAN+rVV10": -0.52, "optB88-vdW": -0.41, "RPBE": 0.03}}, "rise_from_the_clean_face_eV": {"rev-vdW-DF2": 0.19, "r²SCAN+rVV10": 0.26, "optB88-vdW": 0.13, "RPBE": 0.09, "range": "0.17 eV, 101% of their mean size (0.13 eV without RPBE)", "signs": "agree"}, "in_rev-vdW-DF2": {"bonded": "it lies clear of the slab", "bonded_on_the_clean_face": "Cl to 2 Mo", "bonds_to_the_slab_Å": "none, and the nearest contact is 3.43 Å", "own_bonds_Å": {"Cl1–H2": 1.3}, "bader_charge_e": -0.01, "bader_charges_e": {"Cl1": -0.29, "H2": 0.29}, "work_function_eV": {"the_layer_alone": 5.08, "with_it": 5.07}, "wavenumbers_cm-1": "34 42 55 205 240 2755", "to_the_nearest_spectators_Å": ["H2–Cl(l) 2.62", "Cl1–Cl(l) 3.65", "Cl1–Cl(l) 3.78"], "structure_Å": "Cl1 0.00 0.00 3.07; H2 -0.24 1.28 3.06; Cl(l) -0.26 3.60 1.85; Cl(l) -2.77 0.28 0.71; Cl(l) 3.54 0.41 1.81"}, "notes": ["HCl* is bound differently on the clean face (Cl to 2 Mo), so the two faces' values are of unlike states."], "doubts": ["Some of these results are doubtful; see the notes after them."], "notes_on_the_results": {"doubts": ["In rev-vdW-DF2 3 of 4 starts of HCl* on the clean face didn't stay as they were. The lowest of those became Cl* + H*, 2.75 eV below the given state, which may be short-lived."]}, "run_times": ["a search for a fragment's layers with the learned potential PET-MAD (84 atoms): 1,745 s on 16 vCPUs (AMD EPYC).", "anneals by molecular dynamics, and relaxations with a learned potential, and not DFT (74 atoms): 164 s on one shared H100.", "relaxations with a learned potential, and not DFT, 2 runs (74 to 76 atoms): 1 to 3 s each on one shared H100.", "rev-vdW-DF2 relaxation of a slab in our DFT code, 10 runs (74 to 76 atoms): 88 to 412 s each on 16 vCPUs (AMD EPYC, Intel Xeon).", "rev-vdW-DF2 single point on a slab in our DFT code, with a search for lower electronic states, 4 runs (74 to 76 atoms): 23 to 435 s each on 16 vCPUs (AMD EPYC).", "a search for a fragment's poses with the learned potential PET-MAD (68 atoms): 161 s on 16 vCPUs (AMD EPYC).", "a search for a fragment's poses among spectators with the learned potential PET-MAD (76 atoms): 214 s on 16 vCPUs (Intel Xeon).", "a search for spectators' places around a held fragment with the learned potential PET-MAD (76 atoms): 64 s on 16 vCPUs (Intel Xeon).", "r²SCAN+rVV10 single point on a slab in our DFT code, with a search for lower electronic states, 2 runs (74 to 76 atoms): 201 to 255 s each on 16 vCPUs (AMD EPYC, Intel Xeon).", "optB88-vdW single point on a slab in our DFT code, with a search for lower electronic states, 2 runs (74 to 76 atoms): 78 to 137 s each on 16 vCPUs (AMD EPYC, Intel Xeon).", "RPBE single point on a slab in our DFT code, with a search for lower electronic states, 2 runs (74 to 76 atoms): 65 to 77 s each on 16 vCPUs (AMD EPYC, Intel Xeon).", "rev-vdW-DF2 force constants of an adsorbate by finite differences in our DFT code (76 atoms): 714 s on 16 vCPUs (Intel Xeon)."]}